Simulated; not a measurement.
{"material": "amorphous SiO₂/largely crystalline HfO₂ with an oxide layer of 75% Ti and 25% Dy", "family": "dipole layers between amorphous silica and largely crystalline hafnia", "design": {"dopant": "Dy", "codopant": "Ti", "share": 75}, "added_cations_1e14_per_cm2": {"Dy": 1.81, "Ti": 5.44}, "method": "Learned potentials made this structure. NEP89 quenched the two films, and PET-MAD relaxed them, and then, with every mass set to 25 u, melted the middle of the stack at 5000 K, held it at 3200 K for 4.5 ps, cooled it to 1400 K in 9 ps and then to 100 K, and relaxed it. r²SCAN in our DFT code at 500 eV (PAW, Γ point, dipole correction) then relaxed it for up to 12 steps, towards 0.12 eV/Å. Atoms tagged 0 stayed where the potentials put them, and those tagged 2 moved as one body. The undoped stacks' and crystalline oxides' values were calculated beforehand in our DFT code, with the same PAW files. A threshold shift is the vacuum step of a blank, which is the same stack with a layer of HfO₂, less this stack's. The learned potential is poor for open 4f shells, so it melted Y in place of Dy, and only the DFT relaxation tells the two apart. There Dy is trivalent, with its 4f electrons held in the core, so their levels are left out of the gap.", "check_against_measurements": "This method missed its check: for six elements, differences between mean shifts were 0.32 V off, where 0.25 was allowed and predicting no change gives 0.44. That supports a large change's direction, and not its size. The other quantities are unchecked. Measured with Dy alone, in other stacks: about −0.25 V from a 1 nm cap, of which an unknown share reached the interface (Van Elshocht et al., Journal of Vacuum Science and Technology B 27, 209, 2009). Measured with Ti alone, in other stacks: about +0.25 V for 1 nm of its oxide (Maeng et al., Applied Physics Letters 96, 082905, 2010).", "limits": "There is no silicon channel, gate metal or fixed charge, and the layer was put at the interface by hand. The potentials have no explicit long-range electrostatics. PET-MAD's energies favour large dipoles more than r²SCAN's do, so it probably exaggerates differences between layers. The slab's free faces can set its gap. The melt's height is fixed by an assumed volume for each oxide, which the added thickness mostly repeats.", "note": "This is one small glass. Its step scatters from glass to glass by 0.6 to 1.2 V, depending on the layer, so only the mean of many is a prediction. A state's shares are as our DFT code divides it among the atoms, and another division would give other shares.", "caution": "Some of these results are doubtful; see the notes after them.", "zero_of_the_shifts": "The blank only adds HfO₂ to HfO₂, which should shift nothing, yet its vacuum step lies 0.26 ± 0.05 V from that of the stack with no layer, for an unknown cause. So the zero of these shifts is unsure by about that much, and those from the blank were mostly more negative than the measured ones. This layer's mean shift is negative from the blank and positive from the stack with no layer, so the calculation doesn't show which way it moves a threshold.", "threshold_shift_of_all_cells_V": {"mean": -0.011, "standard_error": 0.064, "cells": 127, "mean_from_the_stack_with_no_layer": 0.257}, "r2SCAN": {"vacuum_step_hafnia_less_silica_eV": -1.795, "slab_gap_eV": 2.523, "highest_filled_state_shares": {"O": 0.94, "Si": 0.03, "Hf": 0.0, "Dy": 0.02, "Ti": 0.0}, "lowest_empty_state_shares": {"O": 0.24, "Si": 0.0, "Hf": 0.04, "Dy": 0.0, "Ti": 0.72}, "threshold_shift_V": 1.248, "largest_force_left_eV_per_angstrom": 0.472, "dopants": {"Dy": {"effective_coordination_number": 5.23, "oxygen_bond_angstrom": 2.271, "share_of_its_oxygens_on_Si": 0.5, "share_of_its_oxygens_on_Hf": 0.4}, "Ti": {"effective_coordination_number": 4.62, "oxygen_bond_angstrom": 1.896, "share_of_its_oxygens_on_Si": 0.21, "share_of_its_oxygens_on_Hf": 0.75}}, "Si_O_Si_bridges": 42, "oxygens_on_one_Si": 12, "O_O_bonds": 0}, "structure_from_the_learned_potentials": {"cell_angstrom": [10.5, 10.5, 29.0], "elements": "O O Si Si O O O O O Si O O O Si Si Si O O Si O Si O O Si O Si O Si O O O O O O O Si Si O Si O Si Si Si O O O Si Si O Si O O O O Si O O Si O O O O O O Si O O O O O Si O Hf O O O O Hf Hf Hf O O O O O Hf O Hf O Hf O O O O Hf Hf O O Hf O O O Hf Hf Hf O O O O Hf O O Hf O O Hf Hf O O O O O O O O Hf O Hf O O O O Hf O O O Hf Hf O Hf O O Hf O O O O O O Dy Ti Ti O O O O O O Ti Ti O Ti O Ti Dy O O", "tags": "01011100010100111110101100111011011000000010000101000001101110110101001122121222111121212111222212121112122211222112112212211112111212212221121211111111111111111111111", "positions_angstrom": [[4.548, 9.423, 6.219], [9.876, 3.513, 9.26], [1.286, 8.733, 8.828], [0.435, 2.359, 9.763], [5.116, 10.015, 15.704], [3.599, 1.164, 10.579], [8.358, 1.677, 8.389], [8.595, 7.397, 7.683], [8.01, 4.345, 7.494], [4.219, 5.483, 10.076], [7.079, 8.586, 5.73], [10.228, 1.392, 10.883], [4.397, 6.359, 8.606], [4.321, 5.8, 7.11], [5.069, 8.045, 11.602], [8.872, 8.79, 13.632], [8.933, 8.86, 9.878], [6.223, 5.735, 14.972], [7.616, 6.559, 15.05], [0.946, 1.65, 8.371], [9.368, 7.47, 9.076], [2.76, 8.645, 8.141], [5.969, 1.508, 9.634], [3.243, 2.925, 14.356], [8.089, 6.135, 5.503], [7.242, 4.876, 6.15], [6.67, 8.364, 11.323], [4.473, 2.199, 9.671], [7.594, 8.03, 14.376], [6.336, 0.711, 5.247], [4.16, 9.055, 10.675], [2.748, 5.371, 10.81], [6.229, 2.314, 7.287], [4.633, 8.327, 13.111], [3.896, 5.186, 16.703], [0.662, 1.818, 6.761], [0.393, 9.435, 6.154], [3.767, 2.085, 8.221], [6.037, 2.273, 5.689], [2.039, 2.406, 6.185], [8.977, 3.139, 7.958], [6.831, 1.205, 8.287], [2.969, 10.164, 10.922], [0.237, 0.528, 5.855], [6.647, 10.227, 7.666], [4.456, 2.57, 5.548], [3.451, 2.866, 6.804], [8.169, 7.923, 11.008], [1.895, 8.942, 5.712], [1.973, 4.212, 11.643], [9.952, 2.892, 6.676], [6.951, 3.549, 5.178], [3.434, 4.455, 7.086], [9.718, 8.455, 5.56], [8.378, 7.651, 6.095], [4.629, 3.845, 9.993], [1.666, 3.071, 10.529], [3.227, 8.516, 6.567], [10.148, 8.743, 14.603], [8.876, 5.579, 14.526], [0.368, 1.982, 13.867], [3.613, 6.975, 6.239], [0.585, 4.714, 12.292], [3.174, 7.84, 15.72], [6.135, 9.835, 6.169], [8.547, 6.535, 10.166], [0.512, 7.299, 9.005], [9.086, 7.868, 12.334], [0.296, 9.447, 7.767], [5.799, 5.492, 6.544], [5.287, 4.745, 15.881], [1.634, 9.682, 10.076], [1.449, 0.196, 22.293], [5.284, 8.95, 21.813], [8.823, 9.195, 17.943], [0.08, 0.199, 23.765], [9.334, 4.859, 17.86], [9.286, 1.945, 23.393], [1.448, 7.196, 22.291], [9.286, 8.944, 23.395], [9.65, 0.715, 16.059], [9.127, 0.097, 20.039], [3.727, 1.77, 17.842], [6.374, 1.626, 18.144], [5.329, 7.198, 23.772], [7.428, 7.467, 18.276], [8.141, 0.195, 23.821], [5.131, 5.531, 19.747], [2.561, 1.946, 22.009], [10.487, 5.399, 19.602], [3.978, 3.84, 19.336], [5.829, 7.252, 16.957], [0.081, 7.198, 23.766], [8.14, 3.696, 23.82], [4.033, 8.944, 23.396], [6.697, 7.196, 22.298], [3.986, 7.084, 19.631], [0.034, 5.451, 21.808], [2.349, 0.212, 18.424], [7.809, 1.946, 22.009], [2.785, 3.584, 12.954], [1.224, 0.412, 20.136], [9.994, 4.018, 13.742], [1.448, 3.696, 22.292], [4.892, 8.897, 19.765], [8.14, 7.195, 23.822], [5.329, 0.197, 23.77], [7.81, 5.447, 22.008], [9.163, 3.744, 19.998], [5.04, 1.89, 19.665], [7.811, 8.945, 22.009], [5.329, 3.697, 23.772], [4.033, 5.445, 23.398], [3.663, 9.172, 18.05], [1.258, 3.658, 19.955], [4.034, 1.944, 23.398], [7.654, 3.619, 18.483], [6.443, 7.388, 20.177], [0.034, 8.95, 21.809], [5.283, 5.45, 21.814], [0.942, 9.242, 18.255], [0.08, 3.697, 23.764], [2.888, 3.696, 23.82], [8.337, 6.746, 16.516], [2.391, 10.224, 12.408], [10.275, 1.986, 19.714], [6.417, 3.505, 20.13], [6.698, 0.195, 22.298], [6.476, 0.304, 20.231], [6.768, 5.494, 18.582], [1.017, 7.153, 20.202], [2.889, 0.195, 23.82], [10.45, 9.379, 16.453], [0.034, 1.95, 21.807], [2.562, 8.946, 22.005], [1.057, 2.004, 17.956], [9.285, 5.445, 23.394], [6.697, 3.696, 22.298], [5.282, 1.951, 21.814], [2.476, 3.564, 17.981], [1.623, 0.098, 16.154], [2.888, 7.195, 23.819], [10.225, 8.74, 19.738], [2.561, 5.446, 22.007], [8.757, 1.828, 18.33], [10.139, 3.592, 15.767], [0.434, 7.216, 16.705], [6.264, 3.728, 16.725], [3.858, 0.243, 19.944], [5.189, 1.661, 16.168], [7.75, 0.226, 18.793], [2.159, 6.361, 16.291], [1.412, 5.261, 17.838], [6.332, 9.266, 18.319], [8.665, 10.336, 13.147], [2.307, 3.011, 15.738], [5.009, 6.466, 11.095], [8.705, 2.837, 12.816], [4.686, 8.55, 16.655], [9.614, 1.31, 12.586], [3.775, 1.4, 14.358], [0.498, 1.832, 15.82], [9.119, 7.052, 19.45], [9.986, 5.602, 16.322], [3.324, 9.691, 14.154], [1.214, 5.524, 15.094], [4.678, 3.636, 14.814]]}, "structure_after_r2SCAN": {"cell_angstrom": [10.5, 10.5, 29.0], "elements": "O O Si Si O O O O O Si O O O Si Si Si O O Si O Si O O Si O Si O Si O O O O O O O Si Si O Si O Si Si Si O O O Si Si O Si O O O O Si O O Si O O O O O O Si O O O O O Si O Hf O O O O Hf Hf Hf O O O O O Hf O Hf O Hf O O O O Hf Hf O O Hf O O O Hf Hf Hf O O O O Hf O O Hf O O Hf Hf O O O O O O O O Hf O Hf O O O O Hf O O O Hf Hf O Hf O O Hf O O O O O O Dy Ti Ti O O O O O O Ti Ti O Ti O Ti Dy O O", "tags": "01011100010100111110101100111011011000000010000101000001101110110101001122121222111121212111222212121112122211222112112212211112111212212221121211111111111111111111111", "positions_angstrom": [[4.548, 9.423, 6.219], [9.881, 3.531, 9.253], [1.286, 8.733, 8.828], [0.461, 2.398, 9.738], [5.425, 10.163, 15.724], [3.604, 1.174, 10.565], [8.358, 1.677, 8.389], [8.595, 7.397, 7.683], [8.01, 4.345, 7.494], [4.26, 5.513, 10.063], [7.079, 8.586, 5.73], [10.27, 1.417, 10.853], [4.397, 6.359, 8.606], [4.321, 5.8, 7.11], [5.112, 8.084, 11.586], [8.924, 8.996, 13.597], [8.945, 8.916, 9.814], [6.205, 6.215, 15.128], [7.698, 6.824, 14.967], [0.946, 1.65, 8.371], [9.375, 7.496, 9.066], [2.76, 8.645, 8.141], [5.978, 1.521, 9.637], [3.562, 3.074, 14.189], [8.089, 6.135, 5.503], [7.242, 4.876, 6.15], [6.704, 8.415, 11.288], [4.483, 2.216, 9.665], [7.603, 8.274, 14.284], [6.336, 0.711, 5.247], [4.169, 9.061, 10.664], [2.763, 5.441, 10.72], [6.229, 2.314, 7.287], [4.744, 8.422, 13.103], [4.106, 5.317, 16.718], [0.662, 1.818, 6.761], [0.393, 9.435, 6.154], [3.767, 2.085, 8.221], [6.037, 2.273, 5.689], [2.039, 2.406, 6.185], [8.977, 3.139, 7.958], [6.831, 1.205, 8.287], [2.984, 10.176, 10.918], [0.237, 0.528, 5.855], [6.647, 10.227, 7.666], [4.456, 2.57, 5.548], [3.451, 2.866, 6.804], [8.216, 8.021, 10.987], [1.895, 8.942, 5.712], [2.076, 4.261, 11.59], [9.952, 2.892, 6.676], [6.951, 3.549, 5.178], [3.434, 4.455, 7.086], [9.718, 8.455, 5.56], [8.378, 7.651, 6.095], [4.651, 3.864, 9.994], [1.683, 3.119, 10.508], [3.227, 8.516, 6.567], [10.166, 8.904, 14.603], [8.861, 5.789, 14.387], [0.402, 2.193, 13.709], [3.613, 6.975, 6.239], [0.742, 4.794, 12.33], [3.406, 8.083, 15.745], [6.135, 9.835, 6.169], [8.589, 6.601, 10.213], [0.512, 7.299, 9.005], [9.159, 8.084, 12.297], [0.296, 9.447, 7.767], [5.799, 5.492, 6.544], [5.465, 4.95, 15.868], [1.642, 9.664, 10.098], [1.935, 0.587, 22.181], [5.77, 9.342, 21.702], [9.326, 9.504, 17.88], [0.567, 0.591, 23.654], [9.82, 5.257, 17.692], [9.772, 2.337, 23.281], [1.934, 7.588, 22.18], [9.772, 9.336, 23.284], [9.949, 1.007, 16.02], [9.624, 0.476, 19.928], [4.166, 2.176, 17.702], [6.828, 1.931, 17.99], [5.815, 7.59, 23.66], [7.928, 7.825, 18.264], [8.627, 0.587, 23.709], [5.596, 6.031, 19.581], [3.047, 2.337, 21.897], [10.948, 5.837, 19.513], [4.485, 4.22, 19.328], [5.792, 7.467, 17.724], [0.568, 7.59, 23.654], [8.627, 4.088, 23.708], [4.519, 9.336, 23.285], [7.184, 7.588, 22.186], [4.37, 7.516, 19.877], [0.52, 5.843, 21.696], [2.81, 0.612, 18.366], [8.295, 2.338, 21.898], [3.063, 3.652, 12.766], [1.696, 0.723, 20.039], [9.944, 4.155, 13.605], [1.935, 4.088, 22.18], [5.367, 9.226, 19.649], [8.626, 7.587, 23.71], [5.815, 0.589, 23.658], [8.296, 5.838, 21.897], [9.671, 4.142, 19.844], [5.545, 2.269, 19.551], [8.298, 9.337, 21.898], [5.816, 4.089, 23.66], [4.519, 5.837, 23.286], [4.044, 9.504, 17.983], [1.76, 4.004, 19.888], [4.52, 2.336, 23.287], [8.116, 3.974, 18.38], [6.907, 7.757, 20.098], [0.52, 9.342, 21.697], [5.769, 5.842, 21.702], [1.413, 9.662, 18.06], [0.567, 4.089, 23.652], [3.374, 4.088, 23.708], [8.455, 7.073, 16.39], [2.478, 10.273, 12.43], [10.727, 2.357, 19.606], [6.931, 3.82, 20.01], [7.184, 0.586, 22.186], [6.973, 0.718, 20.126], [7.4, 5.835, 18.599], [1.492, 7.572, 20.085], [3.375, 0.587, 23.708], [10.787, 9.716, 16.315], [0.52, 2.342, 21.695], [3.048, 9.338, 21.894], [1.513, 2.335, 17.881], [9.771, 5.837, 23.282], [7.183, 4.088, 22.186], [5.768, 2.343, 21.702], [2.93, 3.952, 18.085], [1.902, 0.4, 15.783], [3.374, 7.587, 23.707], [10.749, 9.162, 19.608], [3.047, 5.838, 21.896], [9.223, 2.208, 18.248], [10.258, 3.866, 15.58], [0.646, 7.5, 16.702], [6.57, 4.056, 16.654], [4.349, 0.618, 19.802], [5.633, 1.863, 16.043], [8.211, 0.586, 18.69], [2.303, 6.675, 16.352], [1.934, 5.701, 17.98], [6.897, 9.651, 18.233], [8.659, 10.537, 13.174], [2.485, 3.166, 15.415], [5.039, 6.493, 11.104], [8.676, 2.958, 12.711], [4.929, 8.693, 16.647], [9.629, 1.448, 12.53], [4.22, 1.591, 14.231], [0.81, 2.131, 15.624], [9.591, 7.443, 19.414], [10.143, 5.917, 16.083], [3.575, 9.93, 14.141], [1.386, 5.774, 15.166], [4.94, 3.876, 14.733]]}, "notes_on_the_results": {"known_limit": "Where our DFT code holds a lanthanide's 4f shell in the core, it uses pslibrary's PAW files with an added f projector. That projector was set by agreement with VASP, so a repeat in VASP isn't wholly independent. "}, "run_times": ["melt and quench of 2 cells with the learned potential PET-MAD, 64 runs (167 atoms): 2,048 to 5,146 s each on 4 vCPUs (AMD EPYC, Intel Xeon).", "r²SCAN relaxation in our DFT code, 127 runs (167 atoms): 100 to 1,174 s each on 16 vCPUs (AMD EPYC, Intel Xeon).", "HSE06 single point in our DFT code, 4 runs (167 atoms): 507 to 1,115 s each on 16 vCPUs (AMD EPYC, Intel Xeon)."]}